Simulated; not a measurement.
{"formula": "K3GdSi2O7", "space_group": "P6_3/mcm", "property": "infrared spectrum", "method": {"name": "r²SCAN, from the harmonic vibrations at Γ and the Born charges, with those charges from Berry phases, and with the electronic permittivity in HSE06", "program": "dft", "known_error": "In our tests of r²SCAN on 200 measured infrared and Raman lines of 41 crystals, half of the frequencies were within 1.6% and nine in ten within 7%, soft ones worst, but no intensity was compared with a measurement; none of those tests was on a magnet."}, "notes": ["In our tests HSE06's electronic permittivity was 5% below the measured one in MnO, and 7 to 25% below PBEsol+U's in four oxides.", "By symmetry, the optical modes are 10A1g + 17E1g + 21E2g, seen in Raman spectra alone; 13A2u + 21E1u, seen in infrared spectra alone; and 7A1u + 8A2g + 8B1g + 12B1u + 12B2g + 7B2u + 18E2u, seen in neither.", "Only a few kinds of bond are examined in naming a mode's motion, so it may also stretch others.", "The lines are at their harmonic, transverse frequencies. Stability away from Γ wasn't calculated. Intensities are areas, averaged over directions and for a mole of the formula as it's written. A relative one has the largest as 100, and is null where symmetry forbids the line. Brackets give the direction of the field that is absorbed. Only the main shares of the kinetic energy are given.", "The remaining notes are on the crystal's structure and ground state.", "The gap in r²SCAN is typically 20 to 30% too narrow, by our tests.", "r²SCAN can choose the wrong magnetic order, or give one to a crystal that really has none."], "caution": "The crystal's structure or ground state is in some doubt; see the notes after the results.", "structure": {"cell": {"a": 9.94, "c": 14.452}, "sites": [["K", "2b", 0, 0, 0], ["K", "4c", "1/3", "2/3", 0.25], ["K", "12k", 0.3314, 0, 0.0896], ["Gd", "2a", 0, 0, 0.25], ["Gd", "4d", "1/3", "2/3", 0], ["Si", "12k", 0.3411, 0, 0.6433], ["O", "6g", 0.595, 0, 0.25], ["O", "12k", 0.178, 0, 0.6463], ["O", "24l", 0.1543, 0.4761, 0.593]], "relaxed_in": "r²SCAN", "starting_structure": "a measured one from the Crystallography Open Database"}, "values": {"infrared_active_lines": 34, "strongest_line_cm-1": 932, "its_intensity_km_per_mol": 2217, "total_intensity_km_per_mol": 8510, "highest_polar_longitudinal_frequency_cm-1": 1039, "lines": [{"frequency_cm-1": 40, "symmetry": "A2g", "relative_intensity": null, "raman_active": false, "kinetic_energy": "O 63%, Gd 32%", "motion": "bends Si₂O₇ groups"}, {"frequency_cm-1": 41, "symmetry": "E2g", "relative_intensity": null, "raman_active": true, "kinetic_energy": "O 63%, K 22%"}, {"frequency_cm-1": 42, "symmetry": "B1g", "relative_intensity": null, "raman_active": false, "kinetic_energy": "O 76%", "motion": "bends Si₂O₇ groups"}, {"frequency_cm-1": 60, "symmetry": "E2u", "relative_intensity": null, "raman_active": false, "kinetic_energy": "K 37%, Gd 29%, O 25%"}, {"frequency_cm-1": 67, "symmetry": "A2g", "relative_intensity": null, "raman_active": false, "kinetic_energy": "O 77%, K 21%", "motion": "turns Si₂O₇ groups"}, {"frequency_cm-1": 67, "symmetry": "E1g", "relative_intensity": null, "raman_active": true, "kinetic_energy": "K 45%, O 42%"}, {"frequency_cm-1": 72, "symmetry": "E1u (⊥ c)", "relative_intensity": 0, "raman_active": false, "kinetic_energy": "K 66%, O 30%"}, {"frequency_cm-1": 80, "symmetry": "E2u", "relative_intensity": null, "raman_active": false, "kinetic_energy": "K 82%"}, {"frequency_cm-1": 87, "symmetry": "E2g", "relative_intensity": null, "raman_active": true, "kinetic_energy": "K 91%"}, {"frequency_cm-1": 88, "symmetry": "A2u (∥ c)", "relative_intensity": 1, "raman_active": false, "kinetic_energy": "K 83%"}, {"frequency_cm-1": 90, "symmetry": "B2g", "relative_intensity": null, "raman_active": false, "kinetic_energy": "K 91%"}, {"frequency_cm-1": 91, "symmetry": "E1g", "relative_intensity": null, "raman_active": true, "kinetic_energy": "K 62%, O 21%"}, {"frequency_cm-1": 94, "symmetry": "A2u (∥ c)", "relative_intensity": 0, "raman_active": false, "kinetic_energy": "Gd 51%, K 29%, O 18%"}, {"frequency_cm-1": 94, "symmetry": "E1u (⊥ c)", "relative_intensity": 1, "raman_active": false, "kinetic_energy": "O 53%, K 43%"}, {"frequency_cm-1": 94, "symmetry": "B1u", "relative_intensity": null, "raman_active": false, "kinetic_energy": "K 95%"}, {"frequency_cm-1": 96, "symmetry": "E2g", "relative_intensity": null, "raman_active": true, "kinetic_energy": "K 49%, Gd 36%"}, {"frequency_cm-1": 97, "symmetry": "A1u", "relative_intensity": null, "raman_active": false, "kinetic_energy": "O 77%, K 22%", "motion": "bends Si₂O₇ groups"}, {"frequency_cm-1": 101, "symmetry": "E1u (⊥ c)", "relative_intensity": 0, "raman_active": false, "kinetic_energy": "K 86%"}, {"frequency_cm-1": 101, "symmetry": "A1g", "relative_intensity": null, "raman_active": true, "kinetic_energy": "K 99%"}, {"frequency_cm-1": 102, "symmetry": "E2u", "relative_intensity": null, "raman_active": false, "kinetic_energy": "K 91%"}, {"frequency_cm-1": 102, "symmetry": "E1g", "relative_intensity": null, "raman_active": true, "kinetic_energy": "K 48%, Gd 33%, O 18%"}, {"frequency_cm-1": 106, "symmetry": "E2g", "relative_intensity": null, "raman_active": true, "kinetic_energy": "K 82%, O 18%"}, {"frequency_cm-1": 107, "symmetry": "B2u", "relative_intensity": null, "raman_active": false, "kinetic_energy": "O 76%, K 23%", "motion": "turns Si₂O₇ groups"}, {"frequency_cm-1": 107, "symmetry": "E1u (⊥ c)", "relative_intensity": 1, "raman_active": false, "kinetic_energy": "K 86%"}, {"frequency_cm-1": 109, "symmetry": "B1g", "relative_intensity": null, "raman_active": false, "kinetic_energy": "K 48%, Gd 40%"}, {"frequency_cm-1": 109, "symmetry": "A2u (∥ c)", "relative_intensity": 0, "raman_active": false, "kinetic_energy": "K 91%"}, {"frequency_cm-1": 112, "symmetry": "B1u", "relative_intensity": null, "raman_active": false, "kinetic_energy": "K 97%"}, {"frequency_cm-1": 112, "symmetry": "E2g", "relative_intensity": null, "raman_active": true, "kinetic_energy": "K 58%, Gd 27%"}, {"frequency_cm-1": 113, "symmetry": "B2g", "relative_intensity": null, "raman_active": false, "kinetic_energy": "Gd 52%, K 40%"}, {"frequency_cm-1": 115, "symmetry": "E2g", "relative_intensity": null, "raman_active": true, "kinetic_energy": "K 58%, Gd 23%"}, {"frequency_cm-1": 115, "symmetry": "E1u (⊥ c)", "relative_intensity": 1, "raman_active": false, "kinetic_energy": "K 95%"}, {"frequency_cm-1": 119, "symmetry": "E1g", "relative_intensity": null, "raman_active": true, "kinetic_energy": "O 43%, K 43%"}, {"frequency_cm-1": 123, "symmetry": "B2g", "relative_intensity": null, "raman_active": false, "kinetic_energy": "K 67%, Gd 23%"}, {"frequency_cm-1": 126, "symmetry": "A1g", "relative_intensity": null, "raman_active": true, "kinetic_energy": "K 99%"}, {"frequency_cm-1": 129, "symmetry": "E1u (⊥ c)", "relative_intensity": 1, "raman_active": false, "kinetic_energy": "Gd 62%, O 20%, K 17%"}, {"frequency_cm-1": 134, "symmetry": "E2u", "relative_intensity": null, "raman_active": false, "kinetic_energy": "K 62%, O 34%"}, {"frequency_cm-1": 134, "symmetry": "A2u (∥ c)", "relative_intensity": 7, "raman_active": false, "kinetic_energy": "K 58%, O 30%"}, {"frequency_cm-1": 135, "symmetry": "A1u", "relative_intensity": null, "raman_active": false, "kinetic_energy": "K 92%"}, {"frequency_cm-1": 136, "symmetry": "E2g", "relative_intensity": null, "raman_active": true, "kinetic_energy": "K 49%, O 28%, Gd 23%"}, {"frequency_cm-1": 137, "symmetry": "E2u", "relative_intensity": null, "raman_active": false, "kinetic_energy": "K 41%, O 40%, Si 19%"}, {"frequency_cm-1": 137, "symmetry": "E1u (⊥ c)", "relative_intensity": 2, "raman_active": false, "kinetic_energy": "K 89%"}, {"frequency_cm-1": 139, "symmetry": "B1u", "relative_intensity": null, "raman_active": false, "kinetic_energy": "Gd 77%"}, {"frequency_cm-1": 140, "symmetry": "B1g", "relative_intensity": null, "raman_active": false, "kinetic_energy": "O 57%, K 27%", "motion": "turns Si₂O₇ groups"}, {"frequency_cm-1": 145, "symmetry": "B2g", "relative_intensity": null, "raman_active": false, "kinetic_energy": "K 92%"}, {"frequency_cm-1": 147, "symmetry": "E1g", "relative_intensity": null, "raman_active": true, "kinetic_energy": "O 45%, K 37%"}, {"frequency_cm-1": 149, "symmetry": "A2g", "relative_intensity": null, "raman_active": false, "kinetic_energy": "O 37%, K 32%, Gd 29%"}, {"frequency_cm-1": 151, "symmetry": "B1g", "relative_intensity": null, "raman_active": false, "kinetic_energy": "K 52%, O 27%"}, {"frequency_cm-1": 151, "symmetry": "A2g", "relative_intensity": null, "raman_active": false, "kinetic_energy": "O 61%, K 24%"}, {"frequency_cm-1": 154, "symmetry": "B2u", "relative_intensity": null, "raman_active": false, "kinetic_energy": "O 84%, K 16%", "motion": "bends Si₂O₇ groups"}, {"frequency_cm-1": 154, "symmetry": "E2u", "relative_intensity": null, "raman_active": false, "kinetic_energy": "O 48%, K 33%"}, {"frequency_cm-1": 159, "symmetry": "E1g", "relative_intensity": null, "raman_active": true, "kinetic_energy": "O 66%, K 25%"}, {"frequency_cm-1": 162, "symmetry": "E2g", "relative_intensity": null, "raman_active": true, "kinetic_energy": "K 54%, Gd 22%, O 21%"}, {"frequency_cm-1": 162, "symmetry": "B1u", "relative_intensity": null, "raman_active": false, "kinetic_energy": "K 68%, O 19%"}, {"frequency_cm-1": 164, "symmetry": "A1u", "relative_intensity": null, "raman_active": false, "kinetic_energy": "O 54%, K 32%"}, {"frequency_cm-1": 164, "symmetry": "B1g", "relative_intensity": null, "raman_active": false, "kinetic_energy": "K 57%, Gd 24%, O 19%"}, {"frequency_cm-1": 165, "symmetry": "A2u (∥ c)", "relative_intensity": 0, "raman_active": false, "kinetic_energy": "K 55%, O 22%"}, {"frequency_cm-1": 169, "symmetry": "E1u (⊥ c)", "relative_intensity": 5, "raman_active": false, "kinetic_energy": "K 60%, O 28%"}, {"frequency_cm-1": 170, "symmetry": "E2u", "relative_intensity": null, "raman_active": false, "kinetic_energy": "O 52%, K 30%, Gd 18%"}, {"frequency_cm-1": 174, "symmetry": "E2g", "relative_intensity": null, "raman_active": true, "kinetic_energy": "O 70%, Si 17%", "motion": "shifts Si₂O₇ groups"}, {"frequency_cm-1": 177, "symmetry": "B2g", "relative_intensity": null, "raman_active": false, "kinetic_energy": "O 65%, Si 27%"}, {"frequency_cm-1": 179, "symmetry": "B2u", "relative_intensity": null, "raman_active": false, "kinetic_energy": "K 60%, O 39%"}, {"frequency_cm-1": 182, "symmetry": "A1u", "relative_intensity": null, "raman_active": false, "kinetic_energy": "K 53%, O 43%"}, {"frequency_cm-1": 182, "symmetry": "E1u (⊥ c)", "relative_intensity": 13, "raman_active": false, "kinetic_energy": "O 68%"}, {"frequency_cm-1": 183, "symmetry": "E1g", "relative_intensity": null, "raman_active": true, "kinetic_energy": "K 39%, O 30%, Gd 28%"}, {"frequency_cm-1": 185, "symmetry": "E2g", "relative_intensity": null, "raman_active": true, "kinetic_energy": "O 61%, Si 21%"}, {"frequency_cm-1": 186, "symmetry": "E2u", "relative_intensity": null, "raman_active": false, "kinetic_energy": "O 57%, K 21%, Gd 19%"}, {"frequency_cm-1": 189, "symmetry": "B1u", "relative_intensity": null, "raman_active": false, "kinetic_energy": "O 53%, K 26%, Si 20%", "motion": "shifts Si₂O₇ groups"}, {"frequency_cm-1": 189, "symmetry": "A2g", "relative_intensity": null, "raman_active": false, "kinetic_energy": "O 37%, Gd 35%, K 23%"}, {"frequency_cm-1": 195, "symmetry": "A2u (∥ c)", "relative_intensity": 4, "raman_active": false, "kinetic_energy": "K 54%, Gd 29%"}, {"frequency_cm-1": 196, "symmetry": "B2u", "relative_intensity": null, "raman_active": false, "kinetic_energy": "O 72%, Si 27%", "motion": "shifts Si₂O₇ groups"}, {"frequency_cm-1": 197, "symmetry": "E1u (⊥ c)", "relative_intensity": 0, "raman_active": false, "kinetic_energy": "O 56%, K 21%, Gd 20%"}, {"frequency_cm-1": 199, "symmetry": "A1g", "relative_intensity": null, "raman_active": true, "kinetic_energy": "O 69%, Si 31%", "motion": "shifts Si₂O₇ groups"}, {"frequency_cm-1": 200, "symmetry": "E1u (⊥ c)", "relative_intensity": 15, "raman_active": false, "kinetic_energy": "O 55%, Gd 25%, Si 16%", "motion": "shifts Si₂O₇ groups"}, {"frequency_cm-1": 215, "symmetry": "E2g", "relative_intensity": null, "raman_active": true, "kinetic_energy": "O 55%, Gd 29%"}, {"frequency_cm-1": 216, "symmetry": "A2u (∥ c)", "relative_intensity": 13, "raman_active": false, "kinetic_energy": "O 54%, Gd 34%"}, {"frequency_cm-1": 218, "symmetry": "E1g", "relative_intensity": null, "raman_active": true, "kinetic_energy": "O 80%"}, {"frequency_cm-1": 219, "symmetry": "E2u", "relative_intensity": null, "raman_active": false, "kinetic_energy": "O 81%", "motion": "turns Si₂O₇ groups"}, {"frequency_cm-1": 234, "symmetry": "E2g", "relative_intensity": null, "raman_active": true, "kinetic_energy": "O 81%", "motion": "bends Si₂O₇ groups"}, {"frequency_cm-1": 245, "symmetry": "E1u (⊥ c)", "relative_intensity": 18, "raman_active": false, "kinetic_energy": "O 82%", "motion": "bends Si₂O₇ groups"}, {"frequency_cm-1": 257, "symmetry": "B1u", "relative_intensity": null, "raman_active": false, "kinetic_energy": "O 91%", "motion": "bends Si₂O₇ groups"}, {"frequency_cm-1": 258, "symmetry": "B2g", "relative_intensity": null, "raman_active": false, "kinetic_energy": "O 57%, Si 27%"}, {"frequency_cm-1": 274, "symmetry": "A1g", "relative_intensity": null, "raman_active": true, "kinetic_energy": "O 94%", "motion": "bends Si₂O₇ groups"}, {"frequency_cm-1": 279, "symmetry": "E2u", "relative_intensity": null, "raman_active": false, "kinetic_energy": "O 87%", "motion": "bends Si₂O₇ groups"}, {"frequency_cm-1": 288, "symmetry": "B1g", "relative_intensity": null, "raman_active": false, "kinetic_energy": "O 93%", "motion": "bends Si₂O₇ groups"}, {"frequency_cm-1": 289, "symmetry": "E1g", "relative_intensity": null, "raman_active": true, "kinetic_energy": "O 82%, Si 16%", "motion": "bends Si₂O₇ groups"}, {"frequency_cm-1": 298, "symmetry": "A2u (∥ c)", "relative_intensity": 1, "raman_active": false, "kinetic_energy": "O 82%", "motion": "bends Si₂O₇ groups"}, {"frequency_cm-1": 299, "symmetry": "E1u (⊥ c)", "relative_intensity": 0, "raman_active": false, "kinetic_energy": "O 93%", "motion": "bends Si₂O₇ groups"}, {"frequency_cm-1": 301, "symmetry": "E2u", "relative_intensity": null, "raman_active": false, "kinetic_energy": "O 91%", "motion": "bends Si₂O₇ groups"}, {"frequency_cm-1": 311, "symmetry": "A1u", "relative_intensity": null, "raman_active": false, "kinetic_energy": "O 98%", "motion": "bends Si₂O₇ groups"}, {"frequency_cm-1": 312, "symmetry": "E2g", "relative_intensity": null, "raman_active": true, "kinetic_energy": "O 86%", "motion": "bends Si₂O₇ groups"}, {"frequency_cm-1": 313, "symmetry": "E1g", "relative_intensity": null, "raman_active": true, "kinetic_energy": "O 93%", "motion": "bends Si₂O₇ groups"}, {"frequency_cm-1": 315, "symmetry": "B2g", "relative_intensity": null, "raman_active": false, "kinetic_energy": "O 86%", "motion": "bends Si₂O₇ groups"}, {"frequency_cm-1": 347, "symmetry": "A1g", "relative_intensity": null, "raman_active": true, "kinetic_energy": "O 90%", "motion": "bends Si₂O₇ groups"}, {"frequency_cm-1": 351, "symmetry": "A2g", "relative_intensity": null, "raman_active": false, "kinetic_energy": "O 97%", "motion": "bends Si₂O₇ groups"}, {"frequency_cm-1": 356, "symmetry": "E1u (⊥ c)", "relative_intensity": 0, "raman_active": false, "kinetic_energy": "O 99%", "motion": "bends Si₂O₇ groups"}, {"frequency_cm-1": 357, "symmetry": "B1u", "relative_intensity": null, "raman_active": false, "kinetic_energy": "O 82%", "motion": "bends Si₂O₇ groups"}, {"frequency_cm-1": 363, "symmetry": "B2u", "relative_intensity": null, "raman_active": false, "kinetic_energy": "O 97%", "motion": "bends Si₂O₇ groups"}, {"frequency_cm-1": 363, "symmetry": "E2g", "relative_intensity": null, "raman_active": true, "kinetic_energy": "O 99%", "motion": "bends Si₂O₇ groups"}, {"frequency_cm-1": 420, "symmetry": "E2g", "relative_intensity": null, "raman_active": true, "kinetic_energy": "O 95%", "motion": "bends Si₂O₇ groups"}, {"frequency_cm-1": 421, "symmetry": "E1u (⊥ c)", "relative_intensity": 0, "raman_active": false, "kinetic_energy": "O 92%", "motion": "bends Si₂O₇ groups"}, {"frequency_cm-1": 433, "symmetry": "B1u", "relative_intensity": null, "raman_active": false, "kinetic_energy": "O 79%, Si 19%", "motion": "bends Si₂O₇ groups"}, {"frequency_cm-1": 438, "symmetry": "E2u", "relative_intensity": null, "raman_active": false, "kinetic_energy": "O 62%, Si 37%", "motion": "bends Si₂O₇ groups"}, {"frequency_cm-1": 438, "symmetry": "A2u (∥ c)", "relative_intensity": 9, "raman_active": false, "kinetic_energy": "O 61%, Si 38%", "motion": "bends Si₂O₇ groups"}, {"frequency_cm-1": 440, "symmetry": "A1g", "relative_intensity": null, "raman_active": true, "kinetic_energy": "O 86%", "motion": "bends Si₂O₇ groups"}, {"frequency_cm-1": 457, "symmetry": "B2g", "relative_intensity": null, "raman_active": false, "kinetic_energy": "O 69%, Si 30%", "motion": "bends Si₂O₇ groups"}, {"frequency_cm-1": 459, "symmetry": "E1g", "relative_intensity": null, "raman_active": true, "kinetic_energy": "O 66%, Si 32%", "motion": "bends Si₂O₇ groups"}, {"frequency_cm-1": 485, "symmetry": "E2u", "relative_intensity": null, "raman_active": false, "kinetic_energy": "O 60%, Si 39%", "motion": "bends Si₂O₇ groups"}, {"frequency_cm-1": 485, "symmetry": "B1g", "relative_intensity": null, "raman_active": false, "kinetic_energy": "O 60%, Si 37%", "motion": "bends Si₂O₇ groups"}, {"frequency_cm-1": 486, "symmetry": "A2u (∥ c)", "relative_intensity": 16, "raman_active": false, "kinetic_energy": "O 59%, Si 39%", "motion": "bends Si₂O₇ groups"}, {"frequency_cm-1": 488, "symmetry": "E1g", "relative_intensity": null, "raman_active": true, "kinetic_energy": "O 61%, Si 39%", "motion": "bends Si₂O₇ groups"}, {"frequency_cm-1": 493, "symmetry": "E1g", "relative_intensity": null, "raman_active": true, "kinetic_energy": "O 64%, Si 34%", "motion": "bends Si₂O₇ groups"}, {"frequency_cm-1": 495, "symmetry": "A1u", "relative_intensity": null, "raman_active": false, "kinetic_energy": "O 55%, Si 45%", "motion": "bends Si₂O₇ groups"}, {"frequency_cm-1": 508, "symmetry": "E2u", "relative_intensity": null, "raman_active": false, "kinetic_energy": "O 66%, Si 33%", "motion": "bends Si₂O₇ groups"}, {"frequency_cm-1": 517, "symmetry": "E1u (⊥ c)", "relative_intensity": 3, "raman_active": false, "kinetic_energy": "O 69%, Si 30%", "motion": "bends Si₂O₇ groups"}, {"frequency_cm-1": 520, "symmetry": "B1u", "relative_intensity": null, "raman_active": false, "kinetic_energy": "O 76%, Si 23%", "motion": "bends Si₂O₇ groups"}, {"frequency_cm-1": 520, "symmetry": "E2g", "relative_intensity": null, "raman_active": true, "kinetic_energy": "O 69%, Si 31%", "motion": "bends Si₂O₇ groups"}, {"frequency_cm-1": 524, "symmetry": "A1g", "relative_intensity": null, "raman_active": true, "kinetic_energy": "O 74%, Si 26%", "motion": "bends Si₂O₇ groups"}, {"frequency_cm-1": 528, "symmetry": "E1u (⊥ c)", "relative_intensity": 0, "raman_active": false, "kinetic_energy": "O 69%, Si 30%", "motion": "bends Si₂O₇ groups"}, {"frequency_cm-1": 530, "symmetry": "B2g", "relative_intensity": null, "raman_active": false, "kinetic_energy": "O 70%, Si 27%", "motion": "bends Si₂O₇ groups"}, {"frequency_cm-1": 532, "symmetry": "A2g", "relative_intensity": null, "raman_active": false, "kinetic_energy": "O 71%, Si 26%", "motion": "bends Si₂O₇ groups"}, {"frequency_cm-1": 535, "symmetry": "E2g", "relative_intensity": null, "raman_active": true, "kinetic_energy": "O 72%, Si 27%", "motion": "bends Si₂O₇ groups"}, {"frequency_cm-1": 536, "symmetry": "B2u", "relative_intensity": null, "raman_active": false, "kinetic_energy": "O 67%, Si 33%", "motion": "bends Si₂O₇ groups"}, {"frequency_cm-1": 674, "symmetry": "E2g", "relative_intensity": null, "raman_active": true, "kinetic_energy": "Si 54%, O 45%", "motion": "stretches Si–O symmetrically"}, {"frequency_cm-1": 679, "symmetry": "B1u", "relative_intensity": null, "raman_active": false, "kinetic_energy": "Si 52%, O 47%", "motion": "stretches Si–O symmetrically"}, {"frequency_cm-1": 680, "symmetry": "E1u (⊥ c)", "relative_intensity": 4, "raman_active": false, "kinetic_energy": "Si 53%, O 46%", "motion": "stretches Si–O symmetrically"}, {"frequency_cm-1": 685, "symmetry": "A1g", "relative_intensity": null, "raman_active": true, "kinetic_energy": "Si 55%, O 45%", "motion": "stretches Si–O symmetrically"}, {"frequency_cm-1": 864, "symmetry": "E1g", "relative_intensity": null, "raman_active": true, "kinetic_energy": "O 85%", "motion": "stretches Si–O"}, {"frequency_cm-1": 868, "symmetry": "A2u (∥ c)", "relative_intensity": 34, "raman_active": false, "kinetic_energy": "O 86%", "motion": "stretches Si–O"}, {"frequency_cm-1": 868, "symmetry": "E2u", "relative_intensity": null, "raman_active": false, "kinetic_energy": "O 85%", "motion": "stretches Si–O"}, {"frequency_cm-1": 898, "symmetry": "B2g", "relative_intensity": null, "raman_active": false, "kinetic_energy": "O 85%, Si 15%", "motion": "stretches Si–O"}, {"frequency_cm-1": 927, "symmetry": "E1u (⊥ c)", "relative_intensity": 66, "raman_active": false, "kinetic_energy": "O 64%, Si 36%", "motion": "stretches Si–O"}, {"frequency_cm-1": 928, "symmetry": "E2g", "relative_intensity": null, "raman_active": true, "kinetic_energy": "O 66%, Si 34%", "motion": "stretches Si–O"}, {"frequency_cm-1": 930, "symmetry": "E2u", "relative_intensity": null, "raman_active": false, "kinetic_energy": "O 58%, Si 42%", "motion": "stretches Si–O antisymmetrically"}, {"frequency_cm-1": 931, "symmetry": "E2u", "relative_intensity": null, "raman_active": false, "kinetic_energy": "O 59%, Si 41%", "motion": "stretches Si–O antisymmetrically"}, {"frequency_cm-1": 931, "symmetry": "E1g", "relative_intensity": null, "raman_active": true, "kinetic_energy": "O 58%, Si 42%", "motion": "stretches Si–O antisymmetrically"}, {"frequency_cm-1": 932, "symmetry": "E1u (⊥ c)", "relative_intensity": 100, "raman_active": false, "kinetic_energy": "O 57%, Si 43%", "motion": "stretches Si–O antisymmetrically"}, {"frequency_cm-1": 935, "symmetry": "B1g", "relative_intensity": null, "raman_active": false, "kinetic_energy": "O 58%, Si 42%", "motion": "stretches Si–O antisymmetrically"}, {"frequency_cm-1": 937, "symmetry": "E1g", "relative_intensity": null, "raman_active": true, "kinetic_energy": "O 59%, Si 41%", "motion": "stretches Si–O antisymmetrically"}, {"frequency_cm-1": 940, "symmetry": "E2g", "relative_intensity": null, "raman_active": true, "kinetic_energy": "O 56%, Si 44%", "motion": "stretches Si–O antisymmetrically"}, {"frequency_cm-1": 942, "symmetry": "A2u (∥ c)", "relative_intensity": 36, "raman_active": false, "kinetic_energy": "O 61%, Si 39%", "motion": "stretches Si–O antisymmetrically"}, {"frequency_cm-1": 942, "symmetry": "A2g", "relative_intensity": null, "raman_active": false, "kinetic_energy": "O 57%, Si 43%", "motion": "stretches Si–O antisymmetrically"}, {"frequency_cm-1": 945, "symmetry": "E2g", "relative_intensity": null, "raman_active": true, "kinetic_energy": "O 70%, Si 30%", "motion": "stretches Si–O"}, {"frequency_cm-1": 949, "symmetry": "E1u (⊥ c)", "relative_intensity": 20, "raman_active": false, "kinetic_energy": "O 70%, Si 29%", "motion": "stretches Si–O"}, {"frequency_cm-1": 952, "symmetry": "B1u", "relative_intensity": null, "raman_active": false, "kinetic_energy": "O 78%, Si 21%", "motion": "stretches Si–O symmetrically"}, {"frequency_cm-1": 963, "symmetry": "A1g", "relative_intensity": null, "raman_active": true, "kinetic_energy": "O 80%, Si 20%", "motion": "stretches Si–O symmetrically"}, {"frequency_cm-1": 968, "symmetry": "E1g", "relative_intensity": null, "raman_active": true, "kinetic_energy": "O 87%", "motion": "stretches Si–O antisymmetrically"}, {"frequency_cm-1": 968, "symmetry": "E2u", "relative_intensity": null, "raman_active": false, "kinetic_energy": "O 86%", "motion": "stretches Si–O antisymmetrically"}, {"frequency_cm-1": 971, "symmetry": "A2u (∥ c)", "relative_intensity": 7, "raman_active": false, "kinetic_energy": "O 84%, Si 16%", "motion": "stretches Si–O antisymmetrically"}, {"frequency_cm-1": 984, "symmetry": "B2g", "relative_intensity": null, "raman_active": false, "kinetic_energy": "O 80%, Si 20%", "motion": "stretches Si–O antisymmetrically"}, {"frequency_cm-1": 1015, "symmetry": "B1u", "relative_intensity": null, "raman_active": false, "kinetic_energy": "O 59%, Si 41%", "motion": "stretches Si–O antisymmetrically"}, {"frequency_cm-1": 1037, "symmetry": "B2g", "relative_intensity": null, "raman_active": false, "kinetic_energy": "O 65%, Si 34%", "motion": "stretches Si–O antisymmetrically"}, {"frequency_cm-1": 1044, "symmetry": "A1u", "relative_intensity": null, "raman_active": false, "kinetic_energy": "O 65%, Si 35%", "motion": "stretches Si–O antisymmetrically"}, {"frequency_cm-1": 1053, "symmetry": "A1g", "relative_intensity": null, "raman_active": true, "kinetic_energy": "O 61%, Si 39%", "motion": "stretches Si–O antisymmetrically"}, {"frequency_cm-1": 1055, "symmetry": "B2u", "relative_intensity": null, "raman_active": false, "kinetic_energy": "O 64%, Si 36%", "motion": "stretches Si–O antisymmetrically"}]}, "ground_state": {"method": "r²SCAN", "program": "dft", "energy_above_hull_meV_per_atom": 0, "magnetic_order": "ferromagnetic", "kind_of_order_is_decided_in_this_method": false}, "notes_on_the_results": {"notes": ["The Born charges, as means over directions and each element's atoms, are 1.16 for K, 3.92 for Gd, 3.16 for Si and −1.96 for O. A line's dipole needn't follow from the mean Born charges, since their principal values run from −3.24 to −1.24 for O.", "The remaining notes are on the crystal's structure and ground state.", "The magnetic order is undecided, since the lowest states are too close to rank with confidence."]}, "run_times": {"this_property": ["r²SCAN finite-difference Γ-point phonons with their ground state (78 atoms, 18 k-points, spin-polarised): 21 min on 16 vCPUs (AMD EPYC).", "r²SCAN single point with Berry-phase polarisation, 29 runs (78 atoms, 18 k-points, spin-polarised): 21 s to 4.4 min each on 16 vCPUs, summing to 38 min.", "HSE06 single point (78 atoms, 4 k-points, spin-polarised): 3.8 min on 16 vCPUs (Intel Xeon).", "HSE06 DFPT permittivity and Born charges with their ground state (78 atoms, 4 k-points, further k-points of its own for the field's response, spin-polarised): 13 min on 32 vCPUs (Intel Xeon).", "Together these used 24 vCPU-hours."]}}